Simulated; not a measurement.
{"formula": "Ba3Zr2S7", "space_group": "P4_2/mnm", "property": "relaxed structure and ground state", "method": {"name": "BLYP", "program": "dft", "in_general": "The crystal is relaxed with density functional theory in a plane-wave PAW code, using BLYP, a GGA functional, with spin. DFT starts from a learned potential's guess (PET-MAD or PET-OMat) where that lies near the starting structure, and from the starting structure too where the guess goes far. A few collinear magnetic orders are tried wherever a moment survives, and the relaxation keeps the starting symmetry unless such an order lowers it. All this is at 0 K, for perfectly ordered crystals, without zero-point energy, spin–orbit coupling, a Hubbard U or long-range dispersion forces."}, "structure": {"cell": {"a": 7.268, "c": 25.825}, "sites": [["Ba", "4f", 0.2464, 0.2464, 0], ["Ba", "8j", 0.2668, 0.2668, 0.182], ["Zr", "8j", 0.2516, 0.2516, 0.4001], ["S", "4e", 0, 0, 0.1154], ["S", "4e", 0, 0, 0.419], ["S", "4g", 0.2017, 0.7983, 0], ["S", "8h", 0, 0.5, 0.0963], ["S", "8j", 0.2109, 0.2109, 0.3025]], "relaxed_in": "BLYP", "starting_structure": "a measured one from the Crystallography Open Database", "before_relaxation": {"space_group": "P4_2/mnm", "cell": {"a": 7.057, "c": 25.371}, "sites": [["Ba", "4f", 0.2462, 0.2462, 0], ["Ba", "8j", 0.2605, 0.2605, 0.1815], ["Zr", "8j", 0.2503, 0.2503, 0.4002], ["S", "4e", 0, 0, 0.1089], ["S", "4e", 0, 0, 0.4159], ["S", "4g", 0.2141, 0.7859, 0], ["S", "8h", 0, 0.5, 0.0955], ["S", "8j", 0.2218, 0.2218, 0.302]]}}, "values": {"volume_Å3_per_atom": 28.42, "density_g_per_cm3": 3.99, "formation_energy_eV_per_atom": -1.992, "band_gap_eV": 0.96, "least_direct_gap_eV": 1.08, "magnetic_order": "none"}, "measured": ["Measured at 153 K: a = 7.057 Å and c = 25.371 Å (Hung et al., Acta Crystallographica C, 1997; COD 2006288). The relaxed volume is 8.0% larger. In the measured cell, the relaxed fractional coordinates put every atom within 0.17 Å of its measured place."], "notes_on_the_results": {"notes": ["Relaxed Ba₃Zr₂S₇: space group P4_2/mnm, 48 atoms in the primitive cell, 28.42 Å³ per atom, 3.99 g/cm³", "Neighbours: Ba1 has 12 S at 3.27 to 4.02 Å [distorted BaS₁₂ cuboctahedron]. Ba2 has 9 S (7 at 3.17 to 3.54 and 2 at 4.06 Å). Zr has 6 S at 2.56 to 2.63 Å [ZrS₆ octahedron]. S1 and S3 have 2 Zr at 2.58 to 2.62 Å (159 to 162° apart) and 4 Ba (2 at 3.24 to 3.27 and 2 at 3.91 to 4.02 Å). S2 and S4 have 2 Zr at 2.57 to 2.63 Å (159 to 176° apart) and 4 Ba at 3.34 to 3.58 Å. S5 has 1 Zr at 2.56 Å and 5 Ba (1 at 3.17, 2 at 3.26 and 2 at 4.06 Å).", "Formation energy: −1.992 eV per atom, from bcc Ba (space group Im-3m), hcp Zr (space group P6_3/mmc) and orthorhombic S₈ (space group Fddd).", "Magnetism: no moments survive from a start with parallel spins.", "Band gap (BLYP): 0.96 eV, indirect, from M to Γ. The least direct gap is 1.08 eV, at Γ."]}, "run_times": {"this_calculation": ["The learned potential PET-MAD, first guess at the structure, which DFT may not use (48 atoms): 22 s on 4 vCPUs (AMD EPYC).", "BLYP single point, 3 runs (48 atoms): from 20 s (32 k-points) to 23 s (64 k-points) on 16 vCPUs (Intel Xeon), summing to 65 s.", "BLYP relaxation (48 atoms, 16 k-points, 7 steps): 20 s on 16 vCPUs (AMD EPYC).", "BLYP single point with band energies, 2 runs (48 atoms, 18 k-points): 16 s (bands at 6 k-points) and 32 s (bands at 24 k-points) on 16 vCPUs (Intel Xeon).", "Together these used 37 vCPU-minutes."]}}